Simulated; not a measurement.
{"material": "amorphous SiO₂/largely crystalline HfO₂ with an oxide layer of 50% Al and 50% Ca, at 3.6×10¹⁴ cations/cm²", "family": "thinner and thicker dipole layers between amorphous silica and largely crystalline hafnia", "design": {"dopant": "Al", "codopant": "Ca", "share": 50, "cations": 4}, "added_cations_1e14_per_cm2": {"Al": 1.81, "Ca": 1.81}, "method": "Learned potentials made this structure. NEP89 quenched the two films, and PET-MAD relaxed them, and then, with every mass set to 25 u, melted the middle of the stack at 5000 K, held it at 3200 K for 4.5 ps, cooled it to 1400 K in 9 ps and then to 100 K, and relaxed it. r²SCAN at 500 eV (PAW, Γ point, dipole correction) then relaxed it for up to 12 steps, towards 0.12 eV/Å. Atoms tagged 0 stayed where the potentials put them, and those tagged 2 moved as one body. The undoped stacks' and crystalline oxides' values were calculated beforehand in the DFT code, with the same PAW files. A threshold shift is the vacuum step of a blank, which is the same stack with a layer of HfO₂, less this stack's. The blank's layer has as many cations as this one. What HSE06 adds to the blank is taken from a blank with eight. No cell was tested for whether bonds still join the silica to the hafnia.", "check_against_measurements": "At this dose the method failed its check. With La, Al and Y, mean shifts from the blank were 0.165 V off, where predicting no shift gives 0.166, though the three came out in the measured order. From the stack with no layer, which wasn't the check's zero, they were 0.05 V off. The measured values were interpolated or scaled from other doses, and the other elements and quantities are unchecked at this one. Measured with Al alone, in other stacks: +40 mV for each 10¹⁴/cm² (Suarez-Segovia et al., IEEE Electron Device Letters), and +0.12 V for 0.56 nm of its oxide (Zheng et al., IEEE Transactions on Electron Devices, 2022). No measured shift was compared for Ca.", "limits": "There is no silicon channel, gate metal or fixed charge, and the layer was put at the interface by hand. The potentials have no explicit long-range electrostatics. PET-MAD's energies favour large dipoles more than r²SCAN's do, so it probably exaggerates differences between layers. The slab's free faces can set its gap. The melt's height is fixed by an assumed volume for each oxide, which the added thickness mostly repeats.", "note": "This is one small glass. Its step scatters from glass to glass by 0.6 to 1.2 V, depending on the layer, so only the mean of many is a prediction. A state's shares are as the DFT code divides it among the atoms, and another division would give other shares.", "zero_of_the_shifts": "The blank only adds HfO₂ to HfO₂, which should shift nothing, yet its vacuum step lies 0.21 ± 0.05 V from that of the stack with no layer, for an unknown cause. So the zero of these shifts is unsure by about that much, and those from the blank were mostly more negative than the measured ones.", "threshold_shift_of_all_cells_V": {"mean": -0.305, "standard_error": 0.076, "cells": 128, "mean_from_the_stack_with_no_layer": -0.091}, "r2SCAN": {"vacuum_step_hafnia_less_silica_eV": -1.538, "slab_gap_eV": 3.899, "highest_filled_state_shares": {"O": 0.95, "Si": 0.01, "Hf": 0.03, "Al": 0.01, "Ca": 0.0}, "lowest_empty_state_shares": {"O": 0.4, "Si": 0.0, "Hf": 0.6, "Al": 0.0, "Ca": 0.0}, "threshold_shift_V": 0.853, "largest_force_left_eV_per_angstrom": 0.465, "dopants": {"Al": {"effective_coordination_number": 4.27, "oxygen_bond_angstrom": 1.822, "share_of_its_oxygens_on_Si": 0.33, "share_of_its_oxygens_on_Hf": 0.78}, "Ca": {"effective_coordination_number": 5.62, "oxygen_bond_angstrom": 2.368, "share_of_its_oxygens_on_Si": 0.5, "share_of_its_oxygens_on_Hf": 1.0}}, "Si_O_Si_bridges": 39, "oxygens_on_one_Si": 18, "O_O_bonds": 0}, "structure_from_the_learned_potentials": {"cell_angstrom": [10.5, 10.5, 28.0], "elements": "O O O Si O Si Si Si O O O O O O Si O Si Si O O O O O O Si O Si O O Si Si Si O Si O O O Si Si O O O O O O O O Si O O O Si O Si O O O O O O Si O Si O Si O Si O Si O Si O O O O O O O Hf O O O O O O Hf Hf Hf O Hf O Hf O O Hf O O O O O O O O O O Hf O O Hf O O O O Hf O Hf Hf O O O O Hf O Hf O O Hf O O O Hf Hf O O Hf Hf Hf Hf O Hf Hf O O Hf Al Ca O Al O O Ca O O", "tags": "101000111111111001111000110001010101111100111011101011100000001001110000112112112122122211111222121211211222112211112222212112211111212222212221111111111", "positions_angstrom": [[8.665, 9.205, 12.432], [4.009, 0.845, 6.01], [1.625, 3.626, 12.323], [4.506, 9.771, 6.125], [3.148, 3.468, 6.478], [2.521, 4.906, 7.074], [2.722, 6.138, 9.673], [9.119, 2.978, 9.503], [6.187, 7.629, 11.8], [3.861, 8.889, 11.667], [5.893, 10.379, 12.578], [0.822, 9.169, 12.649], [1.556, 5.236, 10.349], [5.19, 8.246, 14.349], [3.66, 2.612, 15.437], [4.399, 2.02, 8.37], [7.486, 9.611, 6.317], [4.101, 2.231, 9.962], [2.258, 2.929, 14.739], [4.036, 0.918, 10.897], [10.214, 8.079, 10.609], [7.993, 0.663, 6.175], [10.472, 0.589, 6.56], [8.596, 8.468, 5.902], [4.858, 10.084, 11.316], [6.311, 5.677, 16.452], [9.773, 7.464, 6.458], [3.448, 8.718, 5.414], [9.188, 4.302, 8.588], [1.322, 2.551, 13.466], [3.411, 1.947, 7.073], [9.263, 7.962, 17.963], [0.634, 7.739, 5.569], [1.425, 3.662, 10.73], [2.069, 1.305, 7.731], [0.539, 10.306, 15.06], [0.177, 7.087, 15.662], [10.02, 8.365, 12.188], [9.422, 6.769, 14.592], [7.874, 3.066, 10.508], [2.666, 6.396, 6.366], [0.243, 10.16, 8.955], [9.961, 6.978, 13.057], [2.636, 2.892, 10.023], [8.719, 5.258, 14.698], [9.349, 5.873, 6.385], [5.833, 9.846, 10.025], [1.456, 10.152, 13.745], [1.946, 7.559, 9.329], [8.902, 1.745, 8.454], [5.237, 3.16, 10.625], [9.834, 4.478, 7.099], [3.999, 6.357, 10.757], [6.6, 3.848, 11.15], [0.024, 2.955, 10.317], [1.863, 9.152, 7.254], [10.144, 7.732, 8.035], [6.03, 9.548, 5.544], [9.42, 3.087, 6.294], [0.948, 4.583, 7.248], [9.185, 1.55, 6.853], [3.348, 5.159, 8.431], [5.667, 6.717, 10.547], [7.209, 9.273, 7.879], [2.166, 7.961, 6.14], [6.747, 3.685, 12.756], [0.472, 8.426, 9.242], [5.207, 5.82, 13.425], [1.078, 0.036, 7.615], [4.611, 9.432, 7.723], [5.838, 8.989, 8.677], [5.655, 7.423, 9.066], [3.607, 0.86, 19.194], [2.601, 6.793, 14.253], [1.572, 4.306, 22.534], [9.728, 1.783, 16.737], [0.31, 4.287, 16.292], [4.011, 0.797, 22.584], [9.021, 2.373, 18.609], [7.41, 1.131, 18.096], [1.608, 2.559, 20.577], [7.82, 3.941, 18.076], [1.571, 0.806, 22.53], [6.824, 7.8, 22.534], [6.706, 10.138, 15.291], [5.449, 4.3, 21.06], [0.201, 4.302, 21.058], [8.117, 6.049, 22.158], [2.275, 4.226, 18.654], [7.138, 5.785, 18.167], [3.53, 2.574, 17.045], [3.514, 5.768, 18.754], [8.109, 7.727, 14.744], [4.014, 4.299, 22.584], [5.449, 0.798, 21.061], [9.262, 0.802, 22.586], [4.321, 1.184, 14.979], [1.61, 9.55, 20.576], [2.896, 9.521, 14.092], [9.265, 4.301, 22.584], [1.813, 0.289, 17.467], [2.289, 6.332, 17.223], [9.58, 2.553, 20.768], [10.25, 2.616, 13.831], [0.088, 7.748, 18.865], [8.115, 9.548, 22.16], [9.585, 9.554, 20.77], [4.332, 2.548, 20.771], [9.349, 3.352, 15.353], [5.268, 4.746, 18.814], [6.859, 6.051, 20.575], [9.583, 6.051, 20.765], [2.968, 8.679, 16.534], [6.42, 4.85, 14.552], [0.167, 1.202, 19.008], [0.501, 5.439, 17.751], [8.114, 2.55, 22.161], [4.334, 9.548, 20.768], [6.86, 9.545, 20.577], [6.824, 4.303, 22.531], [1.573, 7.799, 22.528], [4.374, 9.71, 15.401], [1.61, 6.047, 20.572], [3.286, 9.512, 18.441], [4.887, 3.617, 15.128], [4.334, 6.048, 20.768], [0.198, 0.804, 21.061], [10.256, 4.066, 19.001], [9.376, 9.437, 17.192], [4.116, 7.716, 18.992], [7.13, 9.901, 17.225], [2.197, 2.067, 18.55], [9.265, 7.799, 22.581], [5.097, 9.858, 17.436], [0.201, 7.8, 21.056], [5.452, 7.798, 21.061], [2.865, 6.048, 22.156], [2.864, 2.55, 22.159], [4.014, 7.798, 22.585], [3.969, 7.326, 13.019], [2.865, 9.547, 22.158], [6.857, 2.549, 20.578], [6.821, 0.799, 22.531], [6.994, 8.758, 13.372], [1.989, 7.339, 15.758], [6.294, 1.692, 13.85], [9.075, 6.341, 17.553], [0.178, 0.203, 16.714], [1.689, 1.068, 12.987], [6.542, 5.366, 10.567], [5.909, 2.915, 17.3], [7.602, 8.082, 18.246], [7.379, 3.0, 15.368]]}, "structure_after_r2SCAN": {"cell_angstrom": [10.5, 10.5, 28.0], "elements": "O O O Si O Si Si Si O O O O O O Si O Si Si O O O O O O Si O Si O O Si Si Si O Si O O O Si Si O O O O O O O O Si O O O Si O Si O O O O O O Si O Si O Si O Si O Si O Si O O O O O O O Hf O O O O O O Hf Hf Hf O Hf O Hf O O Hf O O O O O O O O O O Hf O O Hf O O O O Hf O Hf Hf O O O O Hf O Hf O O Hf O O O Hf Hf O O Hf Hf Hf Hf O Hf Hf O O Hf Al Ca O Al O O Ca O O", "tags": "101000111111111001111000110001010101111100111011101011100000001001110000112112112122122211111222121211211222112211112222212112211111212222212221111111111", "positions_angstrom": [[8.345, 9.198, 12.268], [4.009, 0.845, 6.01], [1.553, 3.608, 12.285], [4.506, 9.771, 6.125], [3.148, 3.468, 6.478], [2.521, 4.906, 7.074], [2.636, 6.133, 9.621], [9.099, 2.978, 9.498], [5.998, 7.56, 11.78], [3.625, 8.839, 11.556], [5.541, 10.392, 12.529], [0.447, 8.974, 12.889], [1.46, 5.251, 10.302], [4.828, 8.228, 14.158], [3.276, 2.586, 15.348], [4.399, 2.02, 8.37], [7.486, 9.611, 6.317], [4.033, 2.191, 9.939], [1.848, 2.606, 14.631], [3.747, 0.831, 10.746], [10.128, 8.106, 10.595], [7.993, 0.663, 6.175], [10.472, 0.589, 6.56], [8.596, 8.468, 5.902], [4.61, 10.045, 11.216], [5.777, 5.724, 16.38], [9.773, 7.464, 6.458], [3.448, 8.718, 5.414], [9.188, 4.302, 8.588], [0.9, 2.543, 13.308], [3.411, 1.947, 7.073], [8.798, 7.828, 17.699], [0.634, 7.739, 5.569], [1.383, 3.674, 10.69], [2.069, 1.305, 7.731], [0.146, 10.427, 15.114], [-0.244, 7.105, 15.48], [9.694, 8.322, 12.135], [8.983, 6.778, 14.478], [7.87, 3.093, 10.521], [2.666, 6.396, 6.366], [0.243, 10.16, 8.955], [9.43, 6.893, 12.903], [2.652, 3.003, 9.994], [8.235, 5.31, 14.631], [9.349, 5.873, 6.385], [5.724, 9.833, 10.032], [0.951, 10.248, 13.74], [1.888, 7.568, 9.327], [8.902, 1.745, 8.454], [5.245, 2.925, 10.698], [9.834, 4.478, 7.099], [3.903, 6.33, 10.682], [6.538, 3.794, 11.138], [0.018, 2.918, 10.278], [1.863, 9.152, 7.254], [10.144, 7.732, 8.035], [6.03, 9.548, 5.544], [9.42, 3.087, 6.294], [0.948, 4.583, 7.248], [9.185, 1.55, 6.853], [3.348, 5.159, 8.431], [5.572, 6.662, 10.504], [7.209, 9.273, 7.879], [2.166, 7.961, 6.14], [6.609, 3.712, 12.747], [0.426, 8.449, 9.25], [4.852, 5.714, 13.27], [1.078, 0.036, 7.615], [4.611, 9.432, 7.723], [5.838, 8.989, 8.677], [5.655, 7.423, 9.066], [3.53, 0.739, 18.86], [2.221, 6.93, 14.02], [0.83, 4.143, 22.29], [9.304, 1.834, 16.529], [-0.116, 4.345, 16.162], [3.268, 0.634, 22.34], [8.507, 2.288, 18.347], [6.959, 1.002, 17.835], [0.865, 2.396, 20.333], [7.303, 3.872, 17.95], [0.828, 0.643, 22.286], [6.081, 7.637, 22.29], [6.409, 10.153, 15.052], [4.706, 4.137, 20.816], [-0.542, 4.14, 20.814], [7.374, 5.886, 21.914], [1.842, 4.193, 18.592], [6.663, 5.725, 18.065], [3.06, 2.669, 16.952], [3.167, 5.624, 18.369], [7.743, 7.808, 14.733], [3.271, 4.136, 22.34], [4.706, 0.635, 20.817], [8.519, 0.639, 22.342], [4.164, 1.233, 15.135], [0.867, 9.388, 20.332], [2.521, 9.968, 13.979], [8.522, 4.138, 22.34], [1.486, 0.29, 17.463], [1.853, 6.25, 16.973], [8.838, 2.391, 20.524], [9.859, 2.917, 13.608], [-0.41, 7.569, 18.641], [7.372, 9.386, 21.916], [8.842, 9.391, 20.526], [3.589, 2.386, 20.527], [8.944, 3.422, 15.21], [4.785, 4.509, 18.616], [6.116, 5.888, 20.331], [8.84, 5.888, 20.521], [2.541, 8.653, 16.293], [6.017, 4.847, 14.516], [-0.503, 0.908, 18.72], [0.084, 5.398, 17.705], [7.371, 2.388, 21.917], [3.591, 9.385, 20.524], [6.117, 9.382, 20.333], [6.081, 4.14, 22.287], [0.83, 7.636, 22.284], [3.989, 9.697, 15.163], [0.867, 5.884, 20.328], [3.024, 9.387, 18.175], [4.386, 3.689, 14.995], [3.591, 5.886, 20.524], [-0.545, 0.641, 20.817], [9.767, 3.916, 18.775], [8.954, 9.342, 17.026], [3.814, 7.556, 18.734], [6.788, 9.777, 16.96], [1.972, 1.988, 18.488], [8.522, 7.636, 22.336], [4.763, 9.639, 17.159], [-0.542, 7.637, 20.812], [4.709, 7.635, 20.817], [2.122, 5.885, 21.912], [2.121, 2.387, 21.915], [3.271, 7.635, 22.34], [3.688, 7.223, 12.824], [2.122, 9.384, 21.914], [6.114, 2.386, 20.334], [6.078, 0.636, 22.287], [6.701, 8.81, 13.298], [1.549, 7.301, 15.548], [5.98, 1.713, 13.74], [8.6, 6.197, 17.334], [-0.244, 0.243, 16.811], [0.869, 1.04, 12.733], [6.383, 5.277, 10.49], [5.471, 2.7, 17.18], [7.17, 7.964, 18.057], [6.945, 3.042, 15.308]]}, "run_times": ["melt and quench of 2 cells with the learned potential PET-MAD, 64 runs (153 atoms): 3,004 to 7,152 s each on 4 vCPUs (AMD EPYC).", "r²SCAN relaxation, 128 runs (153 atoms): 80 to 699 s each on 16 vCPUs (AMD EPYC, Intel Xeon).", "HSE06 single point, 4 runs (153 atoms): 375 to 753 s each on 16 vCPUs (AMD EPYC, Intel Xeon)."]}